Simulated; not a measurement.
{"formula": "Sc2TeSe2", "space_group": "Immm", "property": "electronic permittivity and Born charges", "method": {"name": "HSE06 perturbation theory, with the ions held, on the structure from r²SCAN+rVV10", "program": "dft", "known_error": "In our tests of HSE06 on 19 crystals without moments, the electronic permittivity was typically 2% from the measured one, and at worst 35% too low."}, "notes": ["Those differ slightly, which adds to the error of any difference between the runs, and can by itself fail a check.", "The indices and the reflectance, at normal incidence, hold well below the gap and above the vibrations, and the polarisability is by Clausius and Mossotti's relation. A single permittivity is a mean over directions, and the single index and the reflectance follow from the mean electronic permittivity. The principal indices are listed lowest first, and the birefringence is their spread.", "Tensors have x along a and y in the plane of a and b, and a Born tensor is that of the atom at its site's listed position, with a row for each direction of the field.", "The structure's stability wasn't tested in HSE06.", "The values leave out spin–orbit coupling.", "The remaining notes are on the crystal's structure and ground state.", "Without spin–orbit coupling, a narrow gap in r²SCAN+rVV10 of a compound of Sb, Te, Hg or Tl can be too wide as well as too narrow.", "With spin–orbit coupling a gap in r²SCAN+rVV10 is usually too narrow, so it needn't be nearer the real one than the gap without."], "caution": "Some of these results are doubtful; see the notes after them.", "structure": {"cell": {"a": 3.96, "b": 5.354, "c": 12.522}, "sites": [["Sc", "4i", 0, 0, 0.1687], ["Te", "2b", 0, 0.5, 0.5], ["Se", "4j", 0.5, 0, 0.3142]], "relaxed_in": "r²SCAN+rVV10", "starting_structure": "a calculated one, made by putting other elements into a structure from the Materials Project or the Crystallography Open Database and relaxing it with the learned potential PET-OMat"}, "values": {"electronic_permittivity": 8.68, "refractive_index": 2.95, "principal_refractive_indices": [2.81, 2.928, 3.093], "birefringence": 0.283, "reflectance_below_the_gap": 0.243, "electronic_polarisability_Å3_per_formula_unit": 22.8, "electronic_permittivity_tensor": [[9.57, 0, 0], [0, 7.9, 0], [0, 0, 8.57]], "born_charges_e": [{"site": "Sc", "mean": 4.12, "tensor": [[4.44, 0, 0], [0, 4.14, 0], [0, 0, 3.79]]}, {"site": "Te", "mean": -2.84, "tensor": [[-4.05, 0, 0], [0, -0.65, 0], [0, 0, -3.82]]}, {"site": "Se", "mean": -2.71, "tensor": [[-2.42, 0, 0], [0, -3.81, 0], [0, 0, -1.88]]}]}, "ground_state": {"method": "r²SCAN+rVV10", "program": "dft", "energy_above_hull_meV_per_atom": 33, "magnetic_order": "none"}, "notes_on_the_results": {"notes": ["Where the gap without exact exchange is narrow or closed, as it is here, HSE06's electronic permittivity can be far off."]}, "run_times": {"this_property": ["HSE06 single point (5 atoms, 64 k-points): 16 s on 16 vCPUs (AMD EPYC).", "HSE06 DFPT permittivity and Born charges with their ground state (5 atoms, 64 k-points): 12 min on 16 vCPUs (AMD EPYC).", "HSE06 DFPT permittivity and Born charges with their ground state (5 atoms, 243 k-points, 1,008-point k-mesh for the field's response in a reduced basis, 1,792-point k-mesh for the sum of the electric susceptibility, 18-point k-mesh for the exact exchange in that response): 19 min on 32 vCPUs (AMD EPYC).", "r²SCAN DFPT permittivity and Born charges with their ground state (5 atoms, 64 k-points): 1.7 min on 4 vCPUs (AMD EPYC).", "r²SCAN DFPT permittivity and Born charges with their ground state (5 atoms, 200 k-points, further k-points of its own for the field's response): 71 s on 4 vCPUs (Intel Xeon 6975P-C).", "Together these used 14 vCPU-hours."]}}